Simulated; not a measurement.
{"formula": "Ag2CdSiTe4", "space_group": "I-42m", "property": "point defect", "of": {"defect": "Cd vacancy"}, "method": {"name": "HSE06 supercell at one k-point, with the atoms held where r²SCAN+rVV10 left them after a search in PBEsol, and corrected for its size", "program": "VASP 6.6.1, with our DFT code for the band gap and the permittivities, and pydefect 0.10.1 for the correction", "known_error": "This sort of defect wasn't checked systematically, but donors' levels deeper than 0.1 eV were 0.3 eV from measured ones on average, and anion vacancies' 0.5 eV."}, "notes": ["Charges from +2 to −2 were calculated, in a supercell of 48 atoms whose images lie 11.7 Å apart. There, at one mean-value k-point, away from Γ, VASP relaxed 21 defect structures with PBEsol, and then, with r²SCAN+rVV10, the best at each charge that the defect held. A relaxation stops, often at its first step in the second functional, once it is predicted to gain under 4 meV more in the first or 8 meV in the second, and that gain is counted. One that runs out of steps may have up to 50 meV left. The size correction (after Kumagai and Oba) uses a static permittivity of 11.0 to 12.1 by axis.", "At a charge of 0 or above, the vacancy's holes can bond the anions around it in many ways. So further starting structures brought those anions together, or moved one towards the empty site. The most promising new structures, if any, were also relaxed in r²SCAN+rVV10, and count where it finds them clearly lower. A still lower one isn't ruled out.", "The remaining notes are on the crystal's structure and ground state.", "r²SCAN+rVV10 puts Cu's and Ag's filled d levels too high, so such a compound's gap is typically 0.6 to 1.1 eV too narrow, and can close.", "With spin–orbit coupling a gap in r²SCAN+rVV10 is usually too narrow, so it needn't be nearer the real one than the gap without."], "caution": "Some of these results are doubtful; see the notes after them.", "structure": {"cell": {"a": 6.269, "c": 12.613}, "sites": [["Ag", "4d", 0, 0.5, 0.25], ["Cd", "2a", 0, 0, 0], ["Si", "2b", 0, 0, 0.5], ["Te", "8i", 0.2276, 0.2276, 0.3785]], "relaxed_in": "r²SCAN+rVV10", "starting_structure": "a calculated one, made by putting other elements into a structure from the Materials Project or the Crystallography Open Database and relaxing it with the learned potential PET-OMat"}, "values": {"host_band_gap_eV": 1.11, "stable_charges": [0, -1, -2], "further_charges_may_be_stable": true, "transition_levels": [{"charges": "0/-1", "above_valence_band_eV": null, "below_conduction_band_eV": null}, {"charges": "-1/-2", "above_valence_band_eV": null, "below_conduction_band_eV": null}]}, "ground_state": {"method": "r²SCAN+rVV10", "program": "our DFT code", "energy_above_hull_meV_per_atom": 13, "magnetic_order": "none"}, "notes_on_the_results": {"notes": ["VASP then ran HSE06 on four of the defect's structures and on the perfect cell, with the atoms held. Those are the states that were stable in r²SCAN or might become so, and the hybrid hasn't tested any other charge. The valence-band top is the perfect cell's highest level, moved by r²SCAN's step from its k-point to the true top, and the gap of 1.1 eV is HSE06's by our DFT code. These values leave out spin–orbit coupling, which narrows the ground state's gap by 0.19 eV.", "A carrier is widely spread in the hybrid. In so small a cell its exchange with itself and the size correction then make its level too deep, so that isn't settled. In our tests such acceptors came out 0.15 to 0.35 eV deeper than measured.", "As the Fermi level rises through the gap, the defect's charge goes from 0 to −1, then −2. (0/−1) isn't settled, and came out 0.02 eV above the valence-band top and 1.09 eV below the conduction-band bottom. (−1/−2) isn't settled, and came out 0.35 eV above the valence-band top and 0.77 eV below the conduction-band bottom. No positive state was found to be stable in the gap (though the crossing (+1/0) lies only 0.16 eV inside the valence band).", "Counting from the valence-band top, the study from r²SCAN+rVV10's energies, in the same gap, has (0/−1) not settled; (−1/−2) at 0.22 eV.", "At a charge of −2, its 4 nearest Te (at first 2.86 Å away) move about 0.25 Å inwards. At a charge of −1, with one unpaired electron and 43% of the atoms' spin on five Te, its 4 nearest Te (at first 2.86 Å away) move about 0.25 Å inwards. At a charge of 0, its 4 nearest Te (at first 2.86 Å away) move by 0.2 to 0.4 Å inwards.", "At a charge of 0 and −1 a carrier has a wide orbital, which in so small a cell gains up to 0.09 eV too much by exchange with itself, so it may be bound that much less.", "The study in r²SCAN has these doubts, which the hybrid hasn't tested. With the Fermi level at the conduction-band bottom, Ag on Cd's site and a distant vacancy of Ag together cost 0.7 eV less, so there this vacancy may turn into such a pair."]}, "run_times": {"this_property": ["Our DFT code, r²SCAN single point, 2 runs (8 atoms): 8 s (36 k-points) and 8 s (147 k-points) on 4 vCPUs (AMD EPYC).", "Our DFT code, r²SCAN single point with band energies, 5 runs (8 atoms): from 7 s (5×5×5 k-mesh, bands at 11 k-points) to 16 s (5×5×5 k-mesh, bands at 61 k-points) on 4 vCPUs, summing to 55 s.", "Our DFT code, HSE06 single point with band energies (8 atoms, 75 k-points, bands at 2 k-points): 79 s on 16 vCPUs (AMD EPYC).", "Our DFT code, HSE06 single point (8 atoms, 75 k-points): 25 s on 16 vCPUs (Intel Xeon 6975P-C).", "Our DFT code, r²SCAN DFPT Γ-point phonons, permittivity and Born charges with their ground state (8 atoms, 147 k-points, further k-points of its own for the field's response): 4.5 min on 4 vCPUs (Intel Xeon 6975P-C).", "pydefect, finite-size charge corrections, 22 runs: 2 to 3 s each on 4 vCPUs, summing to 53 s.", "Its runs, timed or not, include those on the perfect crystal, and the semilocal search for the defect's structures."]}}